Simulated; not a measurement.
{"formula": "AgZn3Al", "space_group": "Cm", "property": "relaxed structure and formation energy", "method": {"name": "r²SCAN", "program": "dft", "known_error": "On alloys and other crystals with few anions or none in our tests, it missed measured formation enthalpies by 0.05 eV per atom and volumes by 1.5% on average. Its competing phases and elements may have used any of our builds. Put on one zero, their energies agreed within 0.13 meV per atom in nine of ten, but about one magnetic run in fifty ended in another state."}, "notes": ["The hull is built from a list of measured and predicted phases of these elements, in the same method. Most of those were relaxed by a learned potential and then loosely by DFT, which in a few left the potential's cell as it was.", "In our tests the cohesive energies of 22 transition metals missed by 0.4 eV per atom on average, and a compound carries its elements' errors in proportion.", "The states at the Fermi level are averaged over about 0.1 eV.", "A label such as Zn1 counts that element's sites, in the structure's order.", "The formation energy is relative to fcc Ag, hcp Zn and fcc Al.", "Our list of phases has no other structure of this formula, so none was compared."], "structure": {"cell": {"a": 13.956, "b": 2.926, "c": 3.844, "beta": 105.03}, "sites": [["Ag", "2a", 0, 0, 0], ["Zn", "2a", 0.201, 0, 0.2031], ["Zn", "2a", 0.3971, 0, 0.3977], ["Zn", "2a", 0.6033, 0, 0.6025], ["Al", "2a", 0.7986, 0, 0.7996]], "relaxed_in": "r²SCAN", "before_relaxation": {"source": "a calculated one from the Alexandria database", "space_group": "P1", "cell": {"a": 3.016, "b": 3.914, "c": 7.155, "alpha": 104.68, "beta": 101.9, "gamma": 92.15}, "sites": [["Ag", "1a", 0, 0, 0], ["Zn", "1a", 0.3991, 0.3979, 0.7937], ["Zn", "1a", 0.6017, 0.602, 0.2055], ["Zn", "1a", 0.8006, 0.7969, 0.596], ["Al", "1a", 0.2018, 0.1999, 0.4022]]}}, "values": {"formation_energy_eV_per_atom": 0.008, "energy_above_hull_meV_per_atom": 40, "cohesive_energy_eV_per_atom": 2.17, "band_gap_eV": 0.0, "states_at_fermi_level_per_eV_per_atom": 0.25, "unenhanced_sommerfeld_coefficient_mJ_per_K2_per_mol_of_atoms": 0.59, "density_g_per_cm3": 7.25, "volume_Å3_per_atom": 15.16, "magnetic_order": "none", "dimensions_of_bonding": 3, "is_polar": true, "nearest_neighbours_Å": {"Zn–Al": 2.63, "Zn–Zn": 2.64, "Ag–Zn": 2.71}, "neighbours": {"Ag": "9 Zn (1 at 2.71, 4 at 2.77 and 4 at 2.80 Å), 1 Al at 2.72 Å and 2 Ag at 2.93 Å [cuboctahedron]", "Zn1": "7 Zn at 2.64 to 2.93 Å, 1 Ag at 2.71 Å and 4 Al (2 at 2.74 and 2 at 2.76 Å) [cuboctahedron]", "Zn2": "4 Zn (1 at 2.64, 1 at 2.78 and 2 at 2.93 Å), 4 Al (2 at 2.74 and 2 at 2.77 Å) and 4 Ag (2 at 2.77 and 2 at 2.80 Å) [cuboctahedron]", "Zn3": "1 Al at 2.63 Å, 7 Zn at 2.73 to 2.93 Å and 4 Ag (2 at 2.77 and 2 at 2.80 Å) [cuboctahedron]", "Al": "9 Zn at 2.63 to 2.77 Å, 1 Ag at 2.72 Å and 2 Al at 2.93 Å [cuboctahedron]"}, "lowest_mixture_of_other_formulas": [{"formula": "AgZn2", "space_group": "Fd-3m", "share_of_atoms": 0.4, "formation_energy_eV_per_atom": -0.048, "structure_is_by_analogy": true}, {"formula": "AgZn5", "space_group": "P-62m", "share_of_atoms": 0.4, "formation_energy_eV_per_atom": -0.032, "structure_is_from": "OQMD"}, {"formula": "Al", "share_of_atoms": 0.2}], "energy_above_that_mixture_meV_per_atom": 40}, "notes_on_the_results": {"notes": ["DFT reaches this structure both by itself and after a learned potential has taken the relaxation's first steps. No distortion of lower symmetry was looked for, except any that an order of spins or orbitals brings, so the crystal may be unstable against one.", "The crystal's relaxation began in space group P1 with 5 atoms in the primitive cell, and ended within 0.03 Å of the higher symmetry of space group Cm.", "No lower state came from starting with parallel spins."]}, "run_times": {"relaxation_and_ground_state": ["The learned potential PET-MAD, first guess at the structure, which DFT may not use (5 atoms): 15 s on 4 vCPUs (AMD EPYC).", "r²SCAN single point, 3 runs (5 atoms): from 13 s (432 k-points, light settings) to 14 s (120 k-points, spin-polarised) on 4 vCPUs (AMD EPYC), summing to 41 s.", "r²SCAN single point, 2 runs (5 atoms, 432 k-points, spin-polarised, light settings): 9 to 11 s each on 16 vCPUs (AMD EPYC).", "r²SCAN relaxation, 3 runs (5 atoms): from 8 s (216 k-points, 6 steps) to 43 s (1,188 k-points, 12 steps) on 16 vCPUs (AMD EPYC), summing to 70 s.", "r²SCAN single point with band energies (5 atoms, 675 k-points, bands at 714 k-points): 14 s on 16 vCPUs (AMD EPYC).", "Together these used 31 vCPU-minutes."]}}